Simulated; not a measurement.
{"material": "amorphous Hf₀.₆B₀.₄O₁.₈ on GaN", "family": "amorphous insulators on GaN and silicon carbide", "design": {"channel": "GaN", "host": "Hf", "guest": "B", "share": 0.4, "nitrogen": 0}, "what": "one periodic stack of amorphous Hf₀.₆B₀.₄O₁.₈ and GaN(0001), with two interfaces", "formula": "Ga120Hf24B16H18N120O81", "method": "Quenched from the melt with the learned potential PET-MAD, and partly relaxed in r²SCAN with the channel's inner planes held. The barriers use this stack's line-up, HSE06 edges for the channel, and dielectric-dependent PBE0 edges for the vibrating glass. The channel is two mirrored halves, whose backs are capped with hydrogen and face each other across a gap.", "check_against_measurements": {"summary": "Barriers for holes were compared with 18 photoemission values from three groups, mostly of simple oxides on GaN. A change of insulator within one group's values was 0.63 eV off, against 1.03 eV for predicting no change, but among the metal oxides alone it was hardly better than predicting no change. Barriers for electrons failed the same check (1.6 eV off, no better than no change), and oxynitrides, the interface's own dipole and the other properties are unchecked.", "properties": {"barrier for holes": {"bar": "missed, with an error in a change of 0.63 eV, where 0.5 was allowed and predicting no change gives 1.03", "least_change_taken_as_resolved": "0.65 eV"}}, "failed": {"barrier for electrons": "an error in a change of 1.63 eV, against a bar of 0.50 and 1.60 for predicting no change"}}, "known_limit": "Against 12 measured cases on GaN and SiC, ten of this method's conduction edges were within about 0.8 eV, as often high as low. MgO's was about 3 eV too low, and that of an oxide of Al and Ti 1.5 eV too high. So a change in the barrier for electrons between insulators was no better than predicting none.", "caveats": ["By our own rule, a cell is partly crystallised if its cations' strongest Bragg peak is over half a perfect crystal's. Glassy ones have 0.15 to 0.4 of it, and some lie between.", "The hybrid's gaps of these glasses can miss those of real films by about 2 eV either way. Silica's is 9.9 eV against a measured 8.9 (Afanas'ev and Stesmans, 2000), and MgO's barriers on GaN are 2.3 eV for holes and 0.1 for electrons, against a measured 1.2 and 2.8 (Supardan and colleagues, 2019)."], "against_photoemission": "This very pair wasn't compared. In the check's HfO₂ on GaN, the barrier for holes is 0.31 eV above the median of 2 series of measurements (whose values span 1.3 eV). This design may miss by another amount.", "quench_ps": 13.8, "partly_crystallised": false, "strongest_bragg_peak_of_the_cations": 0.205, "barriers_ev": {"electrons": 2.648, "holes": 1.208}, "r2scan_gap_at_one_k_point_ev": 2.374, "largest_force_left_ev_angstrom": 0.078, "structure_from_learned_potential": {"lattice_angstrom": [[9.567, 5.524, 0.0], [-9.567, 5.524, 0.0], [0.0, 0.0, 44.742]], "sites_fractional": [["Ga", 0.9977, 0.4929, 0.6271], ["Ga", 0.1639, 0.8288, 0.6207], ["Ga", 0.9952, 0.9973, 0.6276], ["Ga", 0.163, 0.3292, 0.6274], ["Ga", 0.3257, 0.6575, 0.627], ["Ga", 0.3284, 0.1628, 0.6284], ["Ga", 0.4905, 0.4896, 0.6239], ["Ga", 0.6553, 0.8236, 0.6288], ["Ga", 0.5016, 0.9898, 0.6277], ["Ga", 0.6624, 0.3256, 0.6252], ["Ga", 0.8249, 0.6586, 0.626], ["Ga", 0.8291, 0.1654, 0.6266], ["N", 0.1613, 0.6623, 0.6117], ["N", 0.3339, 0.9961, 0.6146], ["N", 0.1621, 0.1598, 0.6127], ["N", 0.3251, 0.4938, 0.6115], ["N", 0.4923, 0.8214, 0.612], ["N", 0.4935, 0.3228, 0.6117], ["N", 0.6608, 0.6624, 0.6121], ["N", 0.8252, 0.9929, 0.6147], ["N", 0.6599, 0.1585, 0.6117], ["N", 0.8323, 0.4958, 0.6129], ["N", 0.996, 0.8295, 0.6133], ["N", 0.9967, 0.3281, 0.612], ["Ga", 0.1663, 0.6647, 0.5681], ["Ga", 0.3357, 0.0017, 0.5692], ["Ga", 0.1665, 0.1664, 0.5694], ["Ga", 0.3317, 0.4992, 0.5686], ["Ga", 0.4993, 0.8315, 0.5691], ["Ga", 0.499, 0.3316, 0.5686], ["Ga", 0.6656, 0.667, 0.5689], ["Ga", 0.8317, 0.999, 0.5699], ["Ga", 0.6659, 0.1655, 0.5687], ["Ga", 0.8338, 0.4995, 0.5691], ["Ga", 0.9984, 0.8333, 0.5686], ["Ga", 1.0, 0.3325, 0.569], ["N", 0.0, 0.5, 0.5547], ["N", 0.1667, 0.8333, 0.5547], ["N", 0.0, 0.0, 0.5547], ["N", 0.1667, 0.3333, 0.5547], ["N", 0.3333, 0.6667, 0.5547], ["N", 0.3333, 0.1667, 0.5547], ["N", 0.5, 0.5, 0.5547], ["N", 0.6667, 0.8333, 0.5547], ["N", 0.5, 0.0, 0.5547], ["N", 0.6667, 0.3333, 0.5547], ["N", 0.8333, 0.6667, 0.5547], ["N", 0.8333, 0.1667, 0.5547], ["Ga", 0.0, 0.5, 0.511], ["Ga", 0.1667, 0.8333, 0.511], ["Ga", 0.0, 0.0, 0.511], ["Ga", 0.1667, 0.3333, 0.511], ["Ga", 0.3333, 0.6667, 0.511], ["Ga", 0.3333, 0.1667, 0.511], ["Ga", 0.5, 0.5, 0.511], ["Ga", 0.6667, 0.8333, 0.511], ["Ga", 0.5, 0.0, 0.511], ["Ga", 0.6667, 0.3333, 0.511], ["Ga", 0.8333, 0.6667, 0.511], ["Ga", 0.8333, 0.1667, 0.511], ["N", 0.1667, 0.6667, 0.4967], ["N", 0.3333, 1.0, 0.4967], ["N", 0.1667, 0.1667, 0.4967], ["N", 0.3333, 0.5, 0.4967], ["N", 0.5, 0.8333, 0.4967], ["N", 0.5, 0.3333, 0.4967], ["N", 0.6667, 0.6667, 0.4967], ["N", 0.8333, 1.0, 0.4967], ["N", 0.6667, 0.1667, 0.4967], ["N", 0.8333, 0.5, 0.4967], ["N", 0.0, 0.8333, 0.4967], ["N", 1.0, 0.3333, 0.4967], ["Ga", 0.1667, 0.6667, 0.453], ["Ga", 0.3333, 1.0, 0.453], ["Ga", 0.1667, 0.1667, 0.453], ["Ga", 0.3333, 0.5, 0.453], ["Ga", 0.5, 0.8333, 0.453], ["Ga", 0.5, 0.3333, 0.453], ["Ga", 0.6667, 0.6667, 0.453], ["Ga", 0.8333, 1.0, 0.453], ["Ga", 0.6667, 0.1667, 0.453], ["Ga", 0.8333, 0.5, 0.453], ["Ga", 0.0, 0.8333, 0.453], ["Ga", 1.0, 0.3333, 0.453], ["N", 0.0, 0.5, 0.4386], ["N", 0.1667, 0.8333, 0.4386], ["N", 0.0, 0.0, 0.4386], ["N", 0.1667, 0.3333, 0.4386], ["N", 0.3333, 0.6667, 0.4386], ["N", 0.3333, 0.1667, 0.4386], ["N", 0.5, 0.5, 0.4386], ["N", 0.6667, 0.8333, 0.4386], ["N", 0.5, 0.0, 0.4386], ["N", 0.6667, 0.3333, 0.4386], ["N", 0.8333, 0.6667, 0.4386], ["N", 0.8333, 0.1667, 0.4386], ["Ga", 0.0, 0.5, 0.3949], ["Ga", 0.1667, 0.8333, 0.3949], ["Ga", 0.0, 0.0, 0.3949], ["Ga", 0.1667, 0.3333, 0.3949], ["Ga", 0.3333, 0.6667, 0.3949], ["Ga", 0.3333, 0.1667, 0.3949], ["Ga", 0.5, 0.5, 0.3949], ["Ga", 0.6667, 0.8333, 0.3949], ["Ga", 0.5, 0.0, 0.3949], ["Ga", 0.6667, 0.3333, 0.3949], ["Ga", 0.8333, 0.6667, 0.3949], ["Ga", 0.8333, 0.1667, 0.3949], ["N", 0.1667, 0.6667, 0.3806], ["N", 0.3333, 1.0, 0.3806], ["N", 0.1667, 0.1667, 0.3806], ["N", 0.3333, 0.5, 0.3806], ["N", 0.5, 0.8333, 0.3806], ["N", 0.5, 0.3333, 0.3806], ["N", 0.6667, 0.6667, 0.3806], ["N", 0.8333, 1.0, 0.3806], ["N", 0.6667, 0.1667, 0.3806], ["N", 0.8333, 0.5, 0.3806], ["N", 0.0, 0.8333, 0.3806], ["N", 1.0, 0.3333, 0.3806], ["H", 0.3333, 1.0, 0.3578], ["H", 0.1667, 0.1667, 0.3578], ["H", 0.3333, 0.5, 0.3578], ["H", 0.5, 0.8333, 0.3578], ["H", 0.6667, 0.6667, 0.3578], ["H", 0.6667, 0.1667, 0.3578], ["H", 0.8333, 0.5, 0.3578], ["H", 0.0, 0.8333, 0.3578], ["H", 1.0, 0.3333, 0.3578], ["Ga", 0.003, 0.501, 0.0008], ["Ga", 0.1752, 0.841, 0.9983], ["Ga", 0.9982, 0.007, 0.0014], ["Ga", 0.1719, 0.3412, 0.0012], ["Ga", 0.3368, 0.6705, 0.0002], ["Ga", 0.3324, 0.1684, 0.002], ["Ga", 0.5038, 0.5081, 0.0002], ["Ga", 0.6739, 0.8377, 1.0], ["Ga", 0.5051, 0.0044, 0.0047], ["Ga", 0.6769, 0.3472, 0.9973], ["Ga", 0.8367, 0.6695, 0.0001], ["Ga", 0.8306, 0.1712, 0.9995], ["N", 0.1694, 0.673, 0.0133], ["N", 0.3365, 0.0035, 0.0153], ["N", 0.1668, 0.171, 0.0153], ["N", 0.3363, 0.5058, 0.0156], ["N", 0.5052, 0.8348, 0.015], ["N", 0.5037, 0.3374, 0.0122], ["N", 0.6728, 0.6719, 0.0149], ["N", 0.8332, 0.0077, 0.0153], ["N", 0.6695, 0.1784, 0.0144], ["N", 0.8387, 0.5053, 0.0152], ["N", 0.0061, 0.8406, 0.0123], ["N", 0.0003, 0.3313, 0.0147], ["Ga", 0.167, 0.6677, 0.0575], ["Ga", 0.3328, 0.9998, 0.0587], ["Ga", 0.1663, 0.1674, 0.0585], ["Ga", 0.3338, 0.5008, 0.0584], ["Ga", 0.5009, 0.8322, 0.0584], ["Ga", 0.5016, 0.3343, 0.0572], ["Ga", 0.6677, 0.6676, 0.0581], ["Ga", 0.8329, 0.0011, 0.0583], ["Ga", 0.6685, 0.1698, 0.0581], ["Ga", 0.8337, 0.5002, 0.0581], ["Ga", 0.001, 0.834, 0.0573], ["Ga", 0.9998, 0.3324, 0.0581], ["N", 0.0, 0.5, 0.0724], ["N", 0.1667, 0.8333, 0.0724], ["N", 0.0, 0.0, 0.0724], ["N", 0.1667, 0.3333, 0.0724], ["N", 0.3333, 0.6667, 0.0724], ["N", 0.3333, 0.1667, 0.0724], ["N", 0.5, 0.5, 0.0724], ["N", 0.6667, 0.8333, 0.0724], ["N", 0.5, 0.0, 0.0724], ["N", 0.6667, 0.3333, 0.0724], ["N", 0.8333, 0.6667, 0.0724], ["N", 0.8333, 0.1667, 0.0724], ["Ga", 0.0, 0.5, 0.1161], ["Ga", 0.1667, 0.8333, 0.1161], ["Ga", 0.0, 0.0, 0.1161], ["Ga", 0.1667, 0.3333, 0.1161], ["Ga", 0.3333, 0.6667, 0.1161], ["Ga", 0.3333, 0.1667, 0.1161], ["Ga", 0.5, 0.5, 0.1161], ["Ga", 0.6667, 0.8333, 0.1161], ["Ga", 0.5, 0.0, 0.1161], ["Ga", 0.6667, 0.3333, 0.1161], ["Ga", 0.8333, 0.6667, 0.1161], ["Ga", 0.8333, 0.1667, 0.1161], ["N", 0.1667, 0.6667, 0.1304], ["N", 0.3333, 1.0, 0.1304], ["N", 0.1667, 0.1667, 0.1304], ["N", 0.3333, 0.5, 0.1304], ["N", 0.5, 0.8333, 0.1304], ["N", 0.5, 0.3333, 0.1304], ["N", 0.6667, 0.6667, 0.1304], ["N", 0.8333, 1.0, 0.1304], ["N", 0.6667, 0.1667, 0.1304], ["N", 0.8333, 0.5, 0.1304], ["N", 0.0, 0.8333, 0.1304], ["N", 1.0, 0.3333, 0.1304], ["Ga", 0.1667, 0.6667, 0.1741], ["Ga", 0.3333, 1.0, 0.1741], ["Ga", 0.1667, 0.1667, 0.1741], ["Ga", 0.3333, 0.5, 0.1741], ["Ga", 0.5, 0.8333, 0.1741], ["Ga", 0.5, 0.3333, 0.1741], ["Ga", 0.6667, 0.6667, 0.1741], ["Ga", 0.8333, 1.0, 0.1741], ["Ga", 0.6667, 0.1667, 0.1741], ["Ga", 0.8333, 0.5, 0.1741], ["Ga", 0.0, 0.8333, 0.1741], ["Ga", 1.0, 0.3333, 0.1741], ["N", 0.0, 0.5, 0.1884], ["N", 0.1667, 0.8333, 0.1884], ["N", 0.0, 0.0, 0.1884], ["N", 0.1667, 0.3333, 0.1884], ["N", 0.3333, 0.6667, 0.1884], ["N", 0.3333, 0.1667, 0.1884], ["N", 0.5, 0.5, 0.1884], ["N", 0.6667, 0.8333, 0.1884], ["N", 0.5, 0.0, 0.1884], ["N", 0.6667, 0.3333, 0.1884], ["N", 0.8333, 0.6667, 0.1884], ["N", 0.8333, 0.1667, 0.1884], ["Ga", 0.0, 0.5, 0.2322], ["Ga", 0.1667, 0.8333, 0.2322], ["Ga", 0.0, 0.0, 0.2322], ["Ga", 0.1667, 0.3333, 0.2322], ["Ga", 0.3333, 0.6667, 0.2322], ["Ga", 0.3333, 0.1667, 0.2322], ["Ga", 0.5, 0.5, 0.2322], ["Ga", 0.6667, 0.8333, 0.2322], ["Ga", 0.5, 0.0, 0.2322], ["Ga", 0.6667, 0.3333, 0.2322], ["Ga", 0.8333, 0.6667, 0.2322], ["Ga", 0.8333, 0.1667, 0.2322], ["N", 0.1667, 0.6667, 0.2465], ["N", 0.3333, 1.0, 0.2465], ["N", 0.1667, 0.1667, 0.2465], ["N", 0.3333, 0.5, 0.2465], ["N", 0.5, 0.8333, 0.2465], ["N", 0.5, 0.3333, 0.2465], ["N", 0.6667, 0.6667, 0.2465], ["N", 0.8333, 1.0, 0.2465], ["N", 0.6667, 0.1667, 0.2465], ["N", 0.8333, 0.5, 0.2465], ["N", 0.0, 0.8333, 0.2465], ["N", 1.0, 0.3333, 0.2465], ["H", 0.3333, 1.0, 0.2693], ["H", 0.1667, 0.1667, 0.2693], ["H", 0.3333, 0.5, 0.2693], ["H", 0.5, 0.8333, 0.2693], ["H", 0.6667, 0.6667, 0.2693], ["H", 0.6667, 0.1667, 0.2693], ["H", 0.8333, 0.5, 0.2693], ["H", 0.0, 0.8333, 0.2693], ["H", 1.0, 0.3333, 0.2693], ["B", 0.949, 0.1895, 0.74], ["Hf", 0.4018, 0.8385, 0.9284], ["O", 0.3119, 0.2208, 0.7171], ["O", 0.3006, 0.432, 0.852], ["O", 0.2893, 0.1384, 0.6693], ["O", 0.7166, 0.867, 0.9598], ["O", 0.4454, 0.3292, 0.8263], ["O", 0.0843, 0.1962, 0.7405], ["O", 0.2054, 0.3546, 0.9603], ["O", 0.7714, 0.081, 0.8005], ["O", 0.3405, 0.6763, 0.9591], ["Hf", 0.1965, 0.9467, 0.8768], ["O", 0.9274, 0.2063, 0.7086], ["Hf", 0.1387, 0.1921, 0.9328], ["O", 0.023, 0.8595, 0.7845], ["O", 0.7768, 0.1598, 0.9568], ["Hf", 0.3813, 0.5339, 0.9318], ["O", 0.522, 0.9544, 0.6665], ["O", 0.9384, 0.5487, 0.7496], ["O", 0.998, 0.4582, 0.9621], ["O", 0.3603, 0.9375, 0.8943], ["O", 0.2276, 0.8874, 0.9557], ["B", 0.7723, 0.0032, 0.7764], ["O", 0.5429, 0.5367, 0.8999], ["O", 0.172, 0.0211, 0.9194], ["Hf", 0.9692, 0.2545, 0.8054], ["O", 0.6474, 0.982, 0.8638], ["B", 0.8068, 0.5298, 0.9458], ["Hf", 0.2309, 0.2422, 0.8231], ["O", 0.7784, 0.236, 0.891], ["Hf", 0.6316, 0.6891, 0.7546], ["Hf", 0.7363, 0.4108, 0.7532], ["Hf", 0.6733, 0.8755, 0.831], ["O", 0.9828, 0.4507, 0.8009], ["O", 0.6578, 0.3444, 0.6649], ["Hf", 0.5727, 0.1127, 0.8795], ["O", 0.4875, 0.2247, 0.8929], ["O", 0.8448, 0.9553, 0.9147], ["B", 0.9083, 0.6648, 0.8986], ["Hf", 0.9219, 0.366, 0.925], ["O", 0.4939, 0.5597, 0.7872], ["O", 0.5095, 0.5395, 0.9607], ["O", 0.3967, 0.973, 0.7796], ["O", 0.9678, 0.5091, 0.8505], ["O", 0.9943, 0.2591, 0.85], ["O", 0.4671, 0.8092, 0.816], ["B", 0.992, 0.5465, 0.8219], ["O", 0.2548, 0.6456, 0.7801], ["O", 0.7003, 0.8616, 0.7823], ["O", 0.2925, 0.1543, 0.7878], ["O", 0.2969, 0.3412, 0.9091], ["Hf", 0.4305, 0.3484, 0.8757], ["O", 0.6442, 0.487, 0.8608], ["B", 0.1779, 0.7458, 0.7107], ["O", 0.2848, 0.64, 0.667], ["Hf", 0.0888, 0.5144, 0.7568], ["Hf", 0.6371, 0.5291, 0.8143], ["O", 0.4978, 0.6045, 0.7231], ["O", 0.4458, 0.1133, 0.7033], ["O", 0.5913, 0.1947, 0.7571], ["Hf", 0.2894, 0.8114, 0.8087], ["O", 0.1894, 0.3875, 0.802], ["O", 0.2729, 0.1272, 0.9623], ["O", 0.2382, 0.6378, 0.8399], ["Hf", 0.8466, 0.0801, 0.8824], ["O", 0.8715, 0.5409, 0.9169], ["O", 0.6188, 0.8008, 0.6717], ["O", 0.076, 0.9721, 0.7236], ["O", 0.7777, 0.3109, 0.7075], ["O", 0.8062, 0.6775, 0.6663], ["O", 0.5646, 0.9077, 0.7151], ["O", 0.0306, 0.4958, 0.6673], ["O", 0.7953, 0.6793, 0.892], ["O", 0.78, 0.7513, 0.7212], ["O", 0.6087, 0.0072, 0.9188], ["O", 0.9933, 0.9877, 0.6695], ["B", 0.6999, 0.3639, 0.6927], ["O", 0.6996, 0.5619, 0.766], ["B", 0.6649, 0.5756, 0.8848], ["O", 0.2701, 0.8427, 0.7289], ["O", 0.8333, 0.6915, 0.8152], ["B", 0.1576, 0.5722, 0.6797], ["B", 0.8383, 0.943, 0.9448], ["O", 0.1041, 0.496, 0.905], ["Hf", 0.6136, 0.6021, 0.6903], ["O", 0.1526, 0.3065, 0.6674], ["B", 0.8392, 0.2387, 0.6931], ["Hf", 0.1123, 0.0473, 0.7654], ["Hf", 0.1207, 0.4662, 0.8637], ["B", 0.3586, 0.1617, 0.697], ["O", 0.7255, 0.3946, 0.9559], ["O", 0.997, 0.2274, 0.9137], ["O", 0.5362, 0.1228, 0.8365], ["Hf", 0.127, 0.168, 0.6962], ["O", 0.8406, 0.0511, 0.7505], ["O", 0.0946, 0.7618, 0.6905], ["O", 0.0378, 0.7597, 0.8898], ["O", 0.2247, 0.1446, 0.8619], ["O", 0.8427, 0.6509, 0.9595], ["O", 0.042, 0.6823, 0.8097], ["Hf", 0.4668, 0.0018, 0.7345], ["B", 0.227, 0.0058, 0.946], ["Hf", 0.4914, 0.1785, 0.7992], ["O", 0.9583, 0.3011, 0.7588], ["O", 0.1608, 0.605, 0.712], ["Hf", 0.3718, 0.5883, 0.8172], ["O", 0.9713, 0.0244, 0.9599], ["O", 0.8606, 0.9654, 0.8501], ["Hf", 0.9513, 0.8207, 0.6962], ["O", 0.4748, 0.4765, 0.6636], ["O", 0.6732, 0.3717, 0.7984], ["O", 0.8071, 0.1976, 0.6651], ["O", 0.5231, 0.996, 0.9637], ["O", 0.5757, 0.667, 0.8371], ["B", 0.9617, 0.7479, 0.8031], ["O", 0.0438, 0.1192, 0.8], ["B", 0.5666, 0.8864, 0.6846], ["O", 0.2391, 0.9186, 0.8361], ["O", 0.4188, 0.7004, 0.9061], ["O", 0.6692, 0.446, 0.7115], ["B", 0.6462, 0.0607, 0.9472]]}, "structure_after_r2scan": {"lattice_angstrom": [[9.567, 5.524, 0.0], [-9.567, 5.524, 0.0], [0.0, 0.0, 44.742]], "sites_fractional": [["Ga", 0.9987, 0.4934, 0.6273], ["Ga", 0.1653, 0.8291, 0.6215], ["Ga", 0.9969, 0.9984, 0.6277], ["Ga", 0.1642, 0.3294, 0.6275], ["Ga", 0.327, 0.6579, 0.6271], ["Ga", 0.3301, 0.1629, 0.6282], ["Ga", 0.4924, 0.4908, 0.6242], ["Ga", 0.6573, 0.8246, 0.6292], ["Ga", 0.5029, 0.9898, 0.6282], ["Ga", 0.6641, 0.3266, 0.6254], ["Ga", 0.827, 0.66, 0.6261], ["Ga", 0.8306, 0.1658, 0.6269], ["N", 0.1624, 0.6627, 0.6118], ["N", 0.3355, 0.9962, 0.6145], ["N", 0.1639, 0.1607, 0.6127], ["N", 0.3267, 0.4943, 0.6116], ["N", 0.4939, 0.8218, 0.6122], ["N", 0.4954, 0.3239, 0.6118], ["N", 0.6626, 0.6635, 0.6123], ["N", 0.8269, 0.9938, 0.6146], ["N", 0.6613, 0.1591, 0.612], ["N", 0.8335, 0.4967, 0.6128], ["N", 0.9978, 0.8306, 0.6133], ["N", 0.9977, 0.3286, 0.6121], ["Ga", 0.1664, 0.6649, 0.5684], ["Ga", 0.3357, 0.0014, 0.5694], ["Ga", 0.1666, 0.1666, 0.5695], ["Ga", 0.3319, 0.4993, 0.5688], ["Ga", 0.4995, 0.8315, 0.5693], ["Ga", 0.4992, 0.3318, 0.5688], ["Ga", 0.6658, 0.6672, 0.5691], ["Ga", 0.8318, 0.999, 0.5701], ["Ga", 0.666, 0.1655, 0.569], ["Ga", 0.8339, 0.4997, 0.5692], ["Ga", 0.9988, 0.8334, 0.5688], ["Ga", 0.0001, 0.3326, 0.5691], ["N", 0.0, 0.5, 0.5547], ["N", 0.1667, 0.8333, 0.5547], ["N", 0.0, 0.0, 0.5547], ["N", 0.1667, 0.3333, 0.5547], ["N", 0.3333, 0.6667, 0.5547], ["N", 0.3333, 0.1667, 0.5547], ["N", 0.5, 0.5, 0.5547], ["N", 0.6667, 0.8333, 0.5547], ["N", 0.5, 0.0, 0.5547], ["N", 0.6667, 0.3333, 0.5547], ["N", 0.8333, 0.6667, 0.5547], ["N", 0.8333, 0.1667, 0.5547], ["Ga", 0.0, 0.5, 0.511], ["Ga", 0.1667, 0.8333, 0.511], ["Ga", 0.0, 0.0, 0.511], ["Ga", 0.1667, 0.3333, 0.511], ["Ga", 0.3333, 0.6667, 0.511], ["Ga", 0.3333, 0.1667, 0.511], ["Ga", 0.5, 0.5, 0.511], ["Ga", 0.6667, 0.8333, 0.511], ["Ga", 0.5, 0.0, 0.511], ["Ga", 0.6667, 0.3333, 0.511], ["Ga", 0.8333, 0.6667, 0.511], ["Ga", 0.8333, 0.1667, 0.511], ["N", 0.1667, 0.6667, 0.4967], ["N", 0.3333, 1.0, 0.4967], ["N", 0.1667, 0.1667, 0.4967], ["N", 0.3333, 0.5, 0.4967], ["N", 0.5, 0.8333, 0.4967], ["N", 0.5, 0.3333, 0.4967], ["N", 0.6667, 0.6667, 0.4967], ["N", 0.8333, 1.0, 0.4967], ["N", 0.6667, 0.1667, 0.4967], ["N", 0.8333, 0.5, 0.4967], ["N", 0.0, 0.8333, 0.4967], ["N", 1.0, 0.3333, 0.4967], ["Ga", 0.1667, 0.6667, 0.453], ["Ga", 0.3333, 1.0, 0.453], ["Ga", 0.1667, 0.1667, 0.453], ["Ga", 0.3333, 0.5, 0.453], ["Ga", 0.5, 0.8333, 0.453], ["Ga", 0.5, 0.3333, 0.453], ["Ga", 0.6667, 0.6667, 0.453], ["Ga", 0.8333, 1.0, 0.453], ["Ga", 0.6667, 0.1667, 0.453], ["Ga", 0.8333, 0.5, 0.453], ["Ga", 0.0, 0.8333, 0.453], ["Ga", 1.0, 0.3333, 0.453], ["N", 0.0, 0.5, 0.4386], ["N", 0.1667, 0.8333, 0.4386], ["N", 0.0, 0.0, 0.4386], ["N", 0.1667, 0.3333, 0.4386], ["N", 0.3333, 0.6667, 0.4386], ["N", 0.3333, 0.1667, 0.4386], ["N", 0.5, 0.5, 0.4386], ["N", 0.6667, 0.8333, 0.4386], ["N", 0.5, 0.0, 0.4386], ["N", 0.6667, 0.3333, 0.4386], ["N", 0.8333, 0.6667, 0.4386], ["N", 0.8333, 0.1667, 0.4386], ["Ga", 0.0, 0.5, 0.3949], ["Ga", 0.1667, 0.8333, 0.3949], ["Ga", 0.0, 0.0, 0.3949], ["Ga", 0.1667, 0.3333, 0.3949], ["Ga", 0.3333, 0.6667, 0.3949], ["Ga", 0.3333, 0.1667, 0.3949], ["Ga", 0.5, 0.5, 0.3949], ["Ga", 0.6667, 0.8333, 0.3949], ["Ga", 0.5, 0.0, 0.3949], ["Ga", 0.6667, 0.3333, 0.3949], ["Ga", 0.8333, 0.6667, 0.3949], ["Ga", 0.8333, 0.1667, 0.3949], ["N", 0.1667, 0.6667, 0.3806], ["N", 0.3333, 1.0, 0.3806], ["N", 0.1667, 0.1667, 0.3806], ["N", 0.3333, 0.5, 0.3806], ["N", 0.5, 0.8333, 0.3806], ["N", 0.5, 0.3333, 0.3806], ["N", 0.6667, 0.6667, 0.3806], ["N", 0.8333, 1.0, 0.3806], ["N", 0.6667, 0.1667, 0.3806], ["N", 0.8333, 0.5, 0.3806], ["N", 0.0, 0.8333, 0.3806], ["N", 1.0, 0.3333, 0.3806], ["H", 0.3333, 1.0, 0.3578], ["H", 0.1667, 0.1667, 0.3578], ["H", 0.3333, 0.5, 0.3578], ["H", 0.5, 0.8333, 0.3578], ["H", 0.6667, 0.6667, 0.3578], ["H", 0.6667, 0.1667, 0.3578], ["H", 0.8333, 0.5, 0.3578], ["H", 0.0, 0.8333, 0.3578], ["H", 1.0, 0.3333, 0.3578], ["Ga", 0.0032, 0.5013, 0.0007], ["Ga", 0.1756, 0.8418, 0.9981], ["Ga", 0.999, 0.0079, 0.0014], ["Ga", 0.1723, 0.3413, 0.0011], ["Ga", 0.3374, 0.6711, 0.0], ["Ga", 0.3331, 0.1691, 0.002], ["Ga", 0.504, 0.5088, 0.0003], ["Ga", 0.6749, 0.8385, 0.9998], ["Ga", 0.506, 0.0052, 0.0044], ["Ga", 0.6772, 0.3484, 0.9972], ["Ga", 0.8374, 0.6702, 0.0002], ["Ga", 0.8312, 0.1722, 0.9994], ["N", 0.1701, 0.6737, 0.0132], ["N", 0.3375, 0.0041, 0.0153], ["N", 0.1677, 0.1716, 0.0154], ["N", 0.3366, 0.5065, 0.0155], ["N", 0.5062, 0.8357, 0.0148], ["N", 0.5042, 0.3382, 0.0124], ["N", 0.6734, 0.6729, 0.0149], ["N", 0.8339, 0.0087, 0.0153], ["N", 0.6703, 0.1795, 0.0144], ["N", 0.8392, 0.5059, 0.0153], ["N", 0.0068, 0.8413, 0.0125], ["N", 0.0011, 0.3321, 0.0147], ["Ga", 0.1671, 0.6678, 0.0574], ["Ga", 0.333, 0.9999, 0.0586], ["Ga", 0.1663, 0.1675, 0.0585], ["Ga", 0.3337, 0.5009, 0.0583], ["Ga", 0.501, 0.8323, 0.0582], ["Ga", 0.5017, 0.3344, 0.0571], ["Ga", 0.6677, 0.6678, 0.058], ["Ga", 0.8329, 0.0013, 0.0583], ["Ga", 0.6685, 0.17, 0.058], ["Ga", 0.8337, 0.5003, 0.0581], ["Ga", 0.0011, 0.834, 0.0572], ["Ga", 0.9998, 0.3323, 0.058], ["N", 0.0, 0.5, 0.0724], ["N", 0.1667, 0.8333, 0.0724], ["N", 0.0, 0.0, 0.0724], ["N", 0.1667, 0.3333, 0.0724], ["N", 0.3333, 0.6667, 0.0724], ["N", 0.3333, 0.1667, 0.0724], ["N", 0.5, 0.5, 0.0724], ["N", 0.6667, 0.8333, 0.0724], ["N", 0.5, 0.0, 0.0724], ["N", 0.6667, 0.3333, 0.0724], ["N", 0.8333, 0.6667, 0.0724], ["N", 0.8333, 0.1667, 0.0724], ["Ga", 0.0, 0.5, 0.1161], ["Ga", 0.1667, 0.8333, 0.1161], ["Ga", 0.0, 0.0, 0.1161], ["Ga", 0.1667, 0.3333, 0.1161], ["Ga", 0.3333, 0.6667, 0.1161], ["Ga", 0.3333, 0.1667, 0.1161], ["Ga", 0.5, 0.5, 0.1161], ["Ga", 0.6667, 0.8333, 0.1161], ["Ga", 0.5, 0.0, 0.1161], ["Ga", 0.6667, 0.3333, 0.1161], ["Ga", 0.8333, 0.6667, 0.1161], ["Ga", 0.8333, 0.1667, 0.1161], ["N", 0.1667, 0.6667, 0.1304], ["N", 0.3333, 1.0, 0.1304], ["N", 0.1667, 0.1667, 0.1304], ["N", 0.3333, 0.5, 0.1304], ["N", 0.5, 0.8333, 0.1304], ["N", 0.5, 0.3333, 0.1304], ["N", 0.6667, 0.6667, 0.1304], ["N", 0.8333, 1.0, 0.1304], ["N", 0.6667, 0.1667, 0.1304], ["N", 0.8333, 0.5, 0.1304], ["N", 0.0, 0.8333, 0.1304], ["N", 1.0, 0.3333, 0.1304], ["Ga", 0.1667, 0.6667, 0.1741], ["Ga", 0.3333, 1.0, 0.1741], ["Ga", 0.1667, 0.1667, 0.1741], ["Ga", 0.3333, 0.5, 0.1741], ["Ga", 0.5, 0.8333, 0.1741], ["Ga", 0.5, 0.3333, 0.1741], ["Ga", 0.6667, 0.6667, 0.1741], ["Ga", 0.8333, 1.0, 0.1741], ["Ga", 0.6667, 0.1667, 0.1741], ["Ga", 0.8333, 0.5, 0.1741], ["Ga", 0.0, 0.8333, 0.1741], ["Ga", 1.0, 0.3333, 0.1741], ["N", 0.0, 0.5, 0.1884], ["N", 0.1667, 0.8333, 0.1884], ["N", 0.0, 0.0, 0.1884], ["N", 0.1667, 0.3333, 0.1884], ["N", 0.3333, 0.6667, 0.1884], ["N", 0.3333, 0.1667, 0.1884], ["N", 0.5, 0.5, 0.1884], ["N", 0.6667, 0.8333, 0.1884], ["N", 0.5, 0.0, 0.1884], ["N", 0.6667, 0.3333, 0.1884], ["N", 0.8333, 0.6667, 0.1884], ["N", 0.8333, 0.1667, 0.1884], ["Ga", 0.0, 0.5, 0.2322], ["Ga", 0.1667, 0.8333, 0.2322], ["Ga", 0.0, 0.0, 0.2322], ["Ga", 0.1667, 0.3333, 0.2322], ["Ga", 0.3333, 0.6667, 0.2322], ["Ga", 0.3333, 0.1667, 0.2322], ["Ga", 0.5, 0.5, 0.2322], ["Ga", 0.6667, 0.8333, 0.2322], ["Ga", 0.5, 0.0, 0.2322], ["Ga", 0.6667, 0.3333, 0.2322], ["Ga", 0.8333, 0.6667, 0.2322], ["Ga", 0.8333, 0.1667, 0.2322], ["N", 0.1667, 0.6667, 0.2465], ["N", 0.3333, 1.0, 0.2465], ["N", 0.1667, 0.1667, 0.2465], ["N", 0.3333, 0.5, 0.2465], ["N", 0.5, 0.8333, 0.2465], ["N", 0.5, 0.3333, 0.2465], ["N", 0.6667, 0.6667, 0.2465], ["N", 0.8333, 1.0, 0.2465], ["N", 0.6667, 0.1667, 0.2465], ["N", 0.8333, 0.5, 0.2465], ["N", 0.0, 0.8333, 0.2465], ["N", 1.0, 0.3333, 0.2465], ["H", 0.3333, 1.0, 0.2693], ["H", 0.1667, 0.1667, 0.2693], ["H", 0.3333, 0.5, 0.2693], ["H", 0.5, 0.8333, 0.2693], ["H", 0.6667, 0.6667, 0.2693], ["H", 0.6667, 0.1667, 0.2693], ["H", 0.8333, 0.5, 0.2693], ["H", 0.0, 0.8333, 0.2693], ["H", 1.0, 0.3333, 0.2693], ["B", 0.9602, 0.195, 0.7405], ["Hf", 0.4047, 0.8401, 0.9279], ["O", 0.3236, 0.232, 0.7161], ["O", 0.3034, 0.434, 0.8521], ["O", 0.2946, 0.1407, 0.669], ["O", 0.7197, 0.8682, 0.9597], ["O", 0.4477, 0.3309, 0.8263], ["O", 0.0997, 0.2126, 0.7406], ["O", 0.2039, 0.3523, 0.9604], ["O", 0.7749, 0.0825, 0.7998], ["O", 0.343, 0.6778, 0.9589], ["Hf", 0.1987, 0.9489, 0.8768], ["O", 0.9305, 0.204, 0.7092], ["Hf", 0.1401, 0.193, 0.9324], ["O", 0.0257, 0.8633, 0.7849], ["O", 0.7789, 0.1605, 0.9571], ["Hf", 0.3846, 0.5362, 0.9314], ["O", 0.5208, 0.9529, 0.667], ["O", 0.9443, 0.5517, 0.7499], ["O", 0.9959, 0.4584, 0.962], ["O", 0.3631, 0.9396, 0.8943], ["O", 0.2279, 0.8885, 0.9559], ["B", 0.7827, 0.0042, 0.7767], ["O", 0.545, 0.5386, 0.9003], ["O", 0.1747, 0.0227, 0.9193], ["Hf", 0.9693, 0.2582, 0.8062], ["O", 0.6488, 0.9858, 0.8633], ["B", 0.8073, 0.531, 0.9459], ["Hf", 0.2335, 0.2457, 0.8233], ["O", 0.7783, 0.2395, 0.8914], ["Hf", 0.6385, 0.6901, 0.7548], ["Hf", 0.7421, 0.4114, 0.7538], ["Hf", 0.6761, 0.8774, 0.8309], ["O", 0.9858, 0.4544, 0.801], ["O", 0.6646, 0.3485, 0.665], ["Hf", 0.5738, 0.1148, 0.8793], ["O", 0.4867, 0.2247, 0.8932], ["O", 0.8505, 0.959, 0.9148], ["B", 0.9107, 0.6668, 0.8989], ["Hf", 0.9256, 0.3694, 0.9244], ["O", 0.4986, 0.5631, 0.7872], ["O", 0.5089, 0.5389, 0.9609], ["O", 0.3998, 0.9766, 0.7794], ["O", 0.9746, 0.5145, 0.8508], ["O", 0.9946, 0.263, 0.8506], ["O", 0.4723, 0.8136, 0.8155], ["B", 0.9964, 0.5509, 0.8221], ["O", 0.2572, 0.6489, 0.7802], ["O", 0.7084, 0.863, 0.7823], ["O", 0.291, 0.1548, 0.788], ["O", 0.2986, 0.3425, 0.9092], ["Hf", 0.4326, 0.3496, 0.8757], ["O", 0.6456, 0.4893, 0.861], ["B", 0.1845, 0.7493, 0.7105], ["O", 0.2849, 0.6399, 0.667], ["Hf", 0.093, 0.5153, 0.757], ["Hf", 0.6403, 0.5303, 0.8144], ["O", 0.5078, 0.6059, 0.7229], ["O", 0.4523, 0.1178, 0.7032], ["O", 0.5942, 0.197, 0.7571], ["Hf", 0.294, 0.8152, 0.8085], ["O", 0.1896, 0.3919, 0.8028], ["O", 0.2751, 0.1289, 0.9623], ["O", 0.2459, 0.6438, 0.8403], ["Hf", 0.8463, 0.0822, 0.8826], ["O", 0.8735, 0.5433, 0.9171], ["O", 0.6255, 0.8055, 0.6718], ["O", 0.0813, 0.9809, 0.7238], ["O", 0.7807, 0.3078, 0.7078], ["O", 0.8142, 0.6832, 0.6664], ["O", 0.5746, 0.9138, 0.7153], ["O", 0.03, 0.4977, 0.6676], ["O", 0.7971, 0.6807, 0.8923], ["O", 0.7887, 0.7521, 0.7218], ["O", 0.6137, 0.0089, 0.9186], ["O", 0.9997, 0.993, 0.6695], ["B", 0.7054, 0.3632, 0.693], ["O", 0.704, 0.5615, 0.7664], ["B", 0.6667, 0.5779, 0.885], ["O", 0.2779, 0.8444, 0.7288], ["O", 0.8362, 0.6938, 0.8155], ["B", 0.1578, 0.5729, 0.6798], ["B", 0.8422, 0.945, 0.9449], ["O", 0.1106, 0.4991, 0.9051], ["Hf", 0.6229, 0.5996, 0.6907], ["O", 0.1562, 0.3111, 0.6674], ["B", 0.8418, 0.2349, 0.6935], ["Hf", 0.1094, 0.0514, 0.7661], ["Hf", 0.1273, 0.471, 0.8637], ["B", 0.367, 0.1684, 0.6964], ["O", 0.7228, 0.3964, 0.9559], ["O", 0.9979, 0.2299, 0.9138], ["O", 0.5387, 0.1278, 0.8365], ["Hf", 0.1355, 0.1745, 0.6963], ["O", 0.863, 0.0524, 0.752], ["O", 0.103, 0.7698, 0.6904], ["O", 0.0403, 0.7625, 0.8902], ["O", 0.2272, 0.1475, 0.862], ["O", 0.8448, 0.6523, 0.9598], ["O", 0.046, 0.6865, 0.8099], ["Hf", 0.4729, 0.006, 0.7343], ["B", 0.2284, 0.0073, 0.946], ["Hf", 0.492, 0.1806, 0.7991], ["O", 0.9589, 0.3018, 0.759], ["O", 0.1628, 0.6074, 0.7119], ["Hf", 0.3765, 0.5925, 0.8172], ["O", 0.9743, 0.0253, 0.9602], ["O", 0.8624, 0.9689, 0.8506], ["Hf", 0.9588, 0.8278, 0.6963], ["O", 0.4815, 0.4807, 0.6639], ["O", 0.676, 0.3722, 0.7988], ["O", 0.8083, 0.1915, 0.6657], ["O", 0.5255, 0.9968, 0.9635], ["O", 0.5783, 0.6692, 0.8374], ["B", 0.9648, 0.7508, 0.8033], ["O", 0.0459, 0.1247, 0.801], ["B", 0.5727, 0.8895, 0.6847], ["O", 0.2429, 0.921, 0.8364], ["O", 0.4248, 0.7043, 0.9058], ["O", 0.676, 0.4462, 0.7119], ["B", 0.6492, 0.0614, 0.9471]]}, "definitions": "The barrier for holes is the channel's valence edge less the insulator's, and that for electrons is the insulator's conduction edge less the channel's. By our own rule, the glass's valence edge passes over one filled level for every 20 anions, which in oxides usually puts it 0.2 to 0.7 eV under the highest, and with nitrogen can put it further. Its conduction edge passes over up to as many empty levels that are spread over fewer than ten atoms.", "run_times": ["r²SCAN and HSE06 on the channel's crystal (4 atoms): 11 s on 16 vCPUs (Intel Xeon).", "melt, quench and vibrations of the glass with PET-MAD, 6 runs (112 atoms): 1,293 to 2,456 s each on 4 vCPUs (AMD EPYC, Intel Xeon).", "r²SCAN relaxation of the glass in the DFT code, 6 runs (112 atoms): 254 to 1,064 s each on 16 vCPUs (AMD EPYC, Intel Xeon).", "levels of the glass in the DFT code, once with HSE06 and twice with dielectric-dependent PBE0, 6 runs (112 atoms): 406 to 943 s each on 16 vCPUs (AMD EPYC, Intel Xeon).", "melt and quench of the insulator on the channel with PET-MAD, 10 runs (289 atoms): 591 to 1,967 s each on 16 vCPUs (AMD EPYC, Intel Xeon).", "r²SCAN relaxation of the stack in the DFT code, 10 runs (379 atoms): 438 to 1,733 s each on 16 vCPUs (Intel Xeon)."]}